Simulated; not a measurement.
{"formula": "K3Sc2NpSe6", "space_group": "C2/m", "property": "band gap", "method": {"name": "HSE06, without phonons or spin–orbit coupling", "program": "dft", "known_error": "We have no test on such magnets, and in our tests on four magnetic dioxides of actinides HSE06 missed the measured gap by 0.3 eV on average."}, "notes": ["The least direct gap is taken within one spin.", "HSE06 with spin–orbit coupling isn't set up here for magnets.", "Spin–orbit coupling, which is left out, splits a partly filled f shell, and may change this gap markedly.", "Coordinates of k are in the reciprocal axes of the conventional cell.", "The remaining notes are on the crystal's structure and ground state.", "A partly filled 5f shell has several states in r²SCAN, and a calculation can end in one that is up to 0.1 eV per atom above the lowest, with another gap and another ranking of the magnetic orders.", "The ground state's moments on neptunium are the spins alone, without the orbital moments that spin–orbit coupling brings. The real moments on neptunium, and their order, may be quite different, or they may vanish.", "r²SCAN puts the filled 5f levels of neptunium too high and the empty ones too low, so the real gap may be much wider than r²SCAN's.", "r²SCAN+rVV10 can choose the wrong magnetic order, or give one to a crystal that really has none."], "caution": "The crystal's structure or ground state is in some doubt; see the notes after the results.", "structure": {"cell": {"a": 7.08, "b": 12.263, "c": 7.895, "beta": 107.45}, "sites": [["K", "2a", 0, 0, 0], ["K", "4g", 0, 0.3375, 0], ["Sc", "4h", 0, 0.1671, 0.5], ["Np", "2d", 0, 0.5, 0.5], ["Se", "4i", 0.2155, 0, 0.701], ["Se", "8j", 0.2435, 0.3243, 0.7023]], "relaxed_in": "r²SCAN+rVV10", "starting_structure": "a calculated one from the Alexandria database"}, "values": {"band_gap_eV": 1.63, "gap_type": "indirect", "valence_top_at": "Γ", "conduction_bottom_at": "zone-boundary point k = (0, 1, 0)", "least_direct_gap_eV": 1.93, "least_direct_gap_at": "zone-boundary point k = (0, 1, 0)", "band_gap_with_spin_orbit_eV": null}, "ground_state": {"method": "r²SCAN+rVV10", "program": "dft", "energy_above_hull_meV_per_atom": null, "band_gap_eV": 0.76, "magnetic_order": "ferromagnetic", "kind_of_order_is_decided_in_this_method": false}, "notes_on_the_results": {"notes": ["Both edges belong to the majority spin.", "The ground state has less symmetry than the structure that is given, so an edge may lie at only some of the k-points that this structure makes equivalent.", "The remaining notes are on the crystal's structure and ground state.", "The magnetic order is undecided, since the lowest states are too close to rank with confidence. The spins lie 7.1 Å or more apart and hardly couple, so they would be paramagnetic at all but the lowest temperatures.", "The gap depends on the order: in r²SCAN+rVV10 and on the same k-points, another state, with opposed spins and no net moment, has a gap that is 0.16 eV wider.", "The f electrons can settle in several states here, and a plain start needn't reach the lowest. So after a first relaxation and search of the magnetic orders, the DFT code searched for it, on coarse settings and with no symmetry imposed. The r²SCAN+rVV10 structure and order were then found again, starting from that search's orbitals, which may have less symmetry than the structure that is given. A lower state may still exist, as in a larger cell. The crystal isn't compared with competing phases, since their orbitals weren't searched in that way. The ground state wasn't run with spin–orbit coupling, since such a run can't be started from chosen orbitals here."]}, "run_times": {"this_property": ["HSE06 single point with band energies, 4 runs (12 atoms, 3×3×3 k-mesh, bands at 7 k-points, spin-polarised): 17 to 41 min each on 16 vCPUs (Intel Xeon), summing to 2.0 h.", "PBEsol+U single point (12 atoms, 8 k-points, spin-polarised): 5.6 min on 4 vCPUs (Intel Xeon).", "PBEsol+U single point (12 atoms, 8 k-points, spin-polarised): 11 s on 16 vCPUs (Intel Xeon).", "PBEsol+U search for the lowest filling of the orbitals (12 atoms, 8 k-points, spin-polarised, light settings): 2.1 min on 4 vCPUs (Intel Xeon).", "Together these used 32 vCPU-hours."]}}